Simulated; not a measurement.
{"formula": "AlPoCl", "space_group": "Pnnm", "property": "effective masses", "method": {"name": "r²SCAN+rVV10 without spin–orbit coupling or phonons, as the bare bands' conductivity masses, averaged over each edge's carriers at 300 K", "program": "The DFT code and BoltzTraP2 26.3.1", "known_error": "Without spin–orbit coupling, masses in compounds of Tl, Pb, Bi, Po or At can be far off, and in our tests on two lead chalcogenides were about four times the measured ones or more."}, "notes": ["The layers lie in the ac plane.", "A carrier's mass is the harmonic mean over directions.", "The distance to the next band is the least at one k-point, among the states within 0.1 eV of the edge.", "Spin–orbit coupling on its heavy atoms can change the masses markedly.", "The remaining notes are on the crystal's structure and ground state.", "Nearly all the compounds of Po from which the hull is built are copies of like elements' compounds, so a missing competing phase is likelier than usual.", "Without spin–orbit coupling, the gap in r²SCAN+rVV10 of a compound of Pb, Bi or Po can be far wider than the real one, as it is in PbTe and Bi₂Te₃.", "With spin–orbit coupling a gap in r²SCAN+rVV10 is usually too narrow, so it needn't be nearer the real one than the gap without."], "structure": {"cell": {"a": 5.969, "b": 14.698, "c": 4.211}, "sites": [["Al", "4g", 0.0298, 0.1828, 0], ["Po", "4g", 0.243, 0.3474, 0], ["Cl", "4g", 0.2613, 0.0719, 0]], "relaxed_in": "r²SCAN+rVV10", "starting_structure": "a guess, made by putting other elements into another crystal's structure, with its cell estimated from like compounds, by learned potentials and a fit to DFT's volumes"}, "values": {"electron_mass_mₑ": 0.29, "electron_masses_by_direction_mₑ": {"along c": 0.15, "along a": 0.46, "along b": 0.68}, "electron_mass_within_layers_mₑ": 0.22, "electron_density_of_states_mass_mₑ": 0.35, "effective_density_of_conduction_states_at_300_K_per_cm3": 5.1e+18, "conduction_bottom_at": "Γ", "distance_to_the_next_conduction_band_eV": 0.05, "hole_mass_mₑ": 0.42, "hole_masses_by_direction_mₑ": {"along c": 0.17, "along a": 1.0, "along b": 3.3}, "hole_mass_within_layers_mₑ": 0.29, "hole_density_of_states_mass_mₑ": 0.77, "effective_density_of_valence_states_at_300_K_per_cm3": 1.7e+19, "valence_top_at": "Γ", "distance_to_the_next_valence_band_eV": 0.0}, "ground_state": {"method": "r²SCAN+rVV10", "program": "dft", "energy_above_hull_meV_per_atom": 5, "magnetic_order": "none"}, "run_times": {"this_property": ["r²SCAN+rVV10 single point with band energies, 6 runs (12 atoms, 24 k-points): from 7 s (bands at 36 k-points) to 45 s (bands at 320 k-points) on 16 vCPUs, summing to 2.8 min.", "BoltzTraP2, band interpolation and Boltzmann transport (12 atoms, 7 bands, 545 irreducible k-points): 11 s on 4 vCPUs (AMD EPYC).", "Together these used 46 vCPU-minutes."]}}